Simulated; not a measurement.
{"material": "amorphous Si₅₉Al₄₁ oxynitride with 49% N", "nominal_atomic_percent": {"Al": 16.79, "N": 28.93, "O": 30.11, "Si": 24.16}, "how_its_cells_were_made": "The learned potential PET-MAD-S 1.6 cooled 6 melts of about 100 atoms (starting temperature 3700 to 4100 K) at 82 to 91 K/ps, with its pressure corrected to DFT's, to 45% of their starting temperature, and then to 300 K in a few ps. VASP, in r²SCAN+rVV10 without spin, then relaxed each glass's atoms and volume at 0 K. Springs kept the hot anions from pairing. So fast a quench leaves more disorder than a real glass has, and the composition may really crystallise or unmix.", "cell": "Number 2 of 6. One cell's values scatter about the glass's.", "atoms_in_the_cell": {"Al": 17, "N": 29, "O": 30, "Si": 24}, "structure": {"method": "A learned potential's quench, last relaxed in r²SCAN+rVV10 by our DFT code.", "cubic_cell_side_angstrom": 10.631, "positions_angstrom": {"Al": [[10.0, 9.45, 1.57], [7.4, 4.28, 3.21], [7.28, 9.08, 2.96], [9.68, 1.89, 0.18], [10.16, 10.54, 6.06], [4.95, 7.96, 6.77], [1.88, 3.21, 3.85], [6.17, 5.03, 7.13], [7.7, 7.51, 0.22], [4.39, 0.91, 10.04], [4.84, 6.71, 9.84], [0.97, 4.29, 0.53], [4.79, 0.3, 2.55], [7.28, 2.27, 9.07], [3.72, 3.33, 9.8], [0.2, 0.74, 3.05], [2.09, 0.97, 7.86]], "N": [[8.6, 8.28, 1.67], [8.65, 5.98, 10.37], [5.5, 9.2, 2.41], [3.15, 8.31, 7.35], [2.39, 8.12, 4.57], [2.68, 2.7, 5.44], [5.42, 2.48, 10.31], [0.87, 5.69, 9.45], [2.3, 3.11, 0.25], [2.27, 5.23, 7.08], [6.16, 1.57, 2.45], [3.62, 5.21, 9.61], [5.96, 7.09, 0.55], [3.37, 3.44, 2.68], [8.26, 2.78, 3.81], [9.82, 5.19, 7.75], [6.73, 0.81, 8.14], [10.26, 1.07, 4.7], [3.18, 7.68, 10.1], [9.94, 3.65, 0.73], [5.27, 6.55, 8.0], [5.92, 9.46, 6.9], [3.2, 5.23, 4.54], [4.15, 6.57, 2.68], [4.56, 4.26, 6.97], [2.57, 0.1, 6.29], [9.32, 2.95, 6.42], [4.69, 9.83, 9.41], [8.56, 5.53, 2.53]], "O": [[7.29, 3.91, 8.13], [8.92, 9.69, 6.95], [8.09, 10.55, 3.23], [7.8, 1.71, 0.15], [0.29, 0.89, 7.41], [7.55, 5.19, 6.06], [0.23, 3.69, 4.19], [3.68, 0.9, 1.16], [9.9, 0.61, 1.54], [7.22, 3.89, 1.31], [0.57, 9.07, 5.73], [9.7, 7.7, 8.61], [0.64, 1.22, 10.14], [9.7, 10.09, 9.43], [7.44, 8.86, 9.22], [1.75, 5.79, 1.13], [0.92, 3.18, 8.07], [3.35, 1.77, 8.83], [7.72, 7.73, 4.0], [9.17, 2.27, 8.97], [4.85, 1.41, 6.27], [3.83, 0.56, 3.95], [5.75, 4.54, 3.57], [0.7, 9.15, 0.48], [10.35, 7.22, 3.76], [7.02, 0.87, 5.22], [0.41, 9.56, 3.09], [1.57, 1.77, 2.65], [4.84, 7.28, 5.22], [1.94, 10.02, 8.98]], "Si": [[3.51, 1.2, 5.39], [3.21, 4.21, 5.94], [0.88, 4.82, 7.93], [8.71, 4.77, 1.0], [6.54, 2.38, 1.01], [7.4, 1.32, 3.68], [3.25, 8.92, 8.96], [4.22, 4.79, 3.18], [3.8, 5.48, 7.89], [0.75, 8.38, 4.18], [2.77, 2.29, 1.59], [6.16, 0.5, 6.52], [3.58, 6.9, 4.31], [2.34, 9.09, 6.07], [9.7, 2.68, 4.73], [8.54, 4.34, 7.02], [2.29, 6.26, 10.33], [6.17, 9.87, 8.53], [8.85, 7.08, 3.04], [10.19, 2.32, 7.74], [5.12, 7.67, 1.87], [9.81, 6.18, 9.16], [0.61, 10.27, 9.98], [8.93, 9.1, 8.42]]}}, "density": {"method": "The volume that VASP's r²SCAN+rVV10 gave after the learned potential's quench.", "known_error": "It was 4% from the measured density (root mean square) in 45 oxide glasses and dense films.", "g_per_cm3": 2.79}, "thermal_conductivity": {"method": "Calculated by the harmonic theory of Allen and Feldman, in r²SCAN+rVV10 without spin, by our plane-wave PAW DFT code. That relaxed the cell's atoms again at its volume, to 0.003 eV/Å, and found its force constants by perturbation theory, at 500 eV and Γ. They were interpolated to 4×4×4 wavevectors, with the long-ranged forces of the Born charges. A mode's diffusivity sums its couplings to the others by the heat flux, and we gave that sum's delta function a Gaussian's standard deviation of 1.7 meV, which is four spacings of the lower half of the modes. The modes have Bose–Einstein statistics, and the structure is frozen at every temperature. Anharmonicity, the long free paths of sound waves, any electrons' heat and a film's interfaces are left out.", "known_error": "It usually reads low, and it failed its check on films. For about 55 bulk oxide glasses at room temperature, it gave a median 0.8 of the measured value, and 0.65 to 1.1 for eight in ten. About a quarter of those were measured as diffusivities, which we multiplied by our own heat capacities. For 19 oxide and nitride films the median was 0.8 too, but that range was 0.5 to 1.6, and it predicted the changes between one laboratory's films no better than assuming none. In–Zn and In–Ga–Zn oxides read 0.45 to 0.75, and no oxide of Hf or Zr could be checked. Other temperatures are nearly unchecked, and the cold values can be much lower still, as Si₃N₄'s was at 100 K.", "cautions": ["Some of these results are doubtful; see the notes after them."], "at_300_k_w_per_m_k": 1.15, "along_x_y_and_z_at_300_k_w_per_m_k": [1.2, 1.21, 1.04], "by_temperature_w_per_m_k": {"100 K": 0.461, "150 K": 0.714, "200 K": 0.904, "250 K": 1.05, "300 K": 1.15, "400 K": 1.29, "500 K": 1.38, "600 K": 1.43}, "notes_on_the_results": {"cautions": ["In this cell, halving or doubling the Gaussian changes the value at 100 K by 11%."]}}, "dielectric_response": {"method": "Perturbation theory in r²SCAN+rVV10 by our DFT code, on a shifted 2×2×2 mesh, with the ions' part from the harmonic modes at Γ. One soft mode can dominate that part in a cell.", "known_error": "These weren't themselves checked against measurements. In 356 oxide cells both constants were a median 2% above those of a method in VASP, whose static constant erred by about 25% against measured oxides. That one was 1.6 to 1.8 times too high for five of nine films with much La or Zr, and only 0.4 to 0.6 of the four highest measured constants, those of Nb₂O₅, SrTa₂O₆, LaLuO₃ and a bismuth borate.", "electronic_dielectric_constant": 3.18, "static_dielectric_constant": 7.1, "mean_born_charges_e": {"Al": 2.71, "N": -2.21, "O": -1.88, "Si": 3.09}}, "run_times": ["r²SCAN+rVV10 relaxation, perturbation theory with a field and Allen–Feldman sums in our DFT code (100 atoms): 403 s on 16 vCPUs (AMD EPYC)."]}